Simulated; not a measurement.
{"formula": "In12Sn6Bi", "space_group": "R-3m", "property": "Mössbauer parameters", "of": {"nucleus": "119Sn"}, "method": {"name": "r²SCAN", "program": "dft", "known_error": "In our tests its isomer shifts missed 27 measured ones by 0.12 mm/s on average, and its splittings were typically a quarter off, and too large for tin(II)."}, "notes": ["The parameters are for atoms at rest. Velocities are for the γ ray of 23.87 keV. The splitting has the sign of eQVzz, for the excited level's tabulated quadrupole moment Q of −132 mb (Stone, IAEA, INDC(NDS)-0833, 2021).", "The isomer shift is against CaSnO₃ or SnO₂, from the density at the nucleus by a straight line that is fitted to the measured shifts of 27 sites. How well it ranks similar crystals hasn't been tested.", "Spin–orbit coupling is left out, which can move the gradients at and beside In, Sn and Bi. In our tests it moved some heavy elements' by next to nothing, and Bi's in Bi₂Se₃ by over half.", "Where the asymmetry is near 1, the signs and Vzz's axis say little.", "The remaining notes are on the crystal's structure and ground state.", "r²SCAN puts grey tin, the reference for Sn, about 0.1 eV per atom too far below white tin, the metal (against the real difference in Mehl et al., arXiv:2010.07168). So a metal's formation energy can be about 0.1 eV too high for each Sn atom, as our fit to measured intermetallics also finds, with a wide scatter. That changes its energy above the hull only where elemental Sn is a competing phase."], "values": {"sites": {"Sn": {"isomer_shift_mm_per_s": 2.69, "quadrupole_splitting_mm_per_s": 0.34, "Vzz_1e21_V_per_m2": -3.66, "asymmetry": 0.93, "Vzz_axis": "along c"}}}, "structure": {"cell": {"a": 14.432, "c": 9.176}, "sites": [["In", "18f", 0.3806, 0, 0], ["In", "18h", 0.0853, 0.9147, 0.7512], ["Sn", "18h", 0.1303, 0.8697, 0.0727], ["Bi", "3b", 0, 0, 0.5]], "relaxed_in": "r²SCAN", "starting_structure": "a calculated one from the Alexandria database"}, "ground_state": {"method": "r²SCAN", "program": "dft", "energy_above_hull_meV_per_atom": 83, "magnetic_order": "none"}, "notes_on_the_results": {"notes": ["At Sn, a coarser mesh of k-points changes the quadrupole splitting by 0.02 mm/s.", "By Löwdin's projections, Sn's valence shell holds 1.51 s and 2.39 p electrons, of which the p orbital along the axis of Vzz holds 0.83 electrons, and the two across it 0.78 each on average. These counts move charge from anions to cations, so they compare only between sites with like neighbours, and to about 0.03 electron. In our tests an imbalance of under 0.2 electron followed the gradient poorly. In a few test crystals an s electron was worth about +3.6 mm/s of shift, and a p electron −0.4."]}, "run_times": {"this_property": ["r²SCAN single point with electric field gradients, 2 runs (19 atoms): 26 s (6×6×6 k-mesh) and 29 s (7×7×7 k-mesh) on 16 vCPUs (Intel Xeon).", "r²SCAN single point (19 atoms, 6×6×6 k-mesh): 32 s on 16 vCPUs (Intel Xeon).", "Together these used 23 vCPU-minutes."]}}